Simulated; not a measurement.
{"formula": "NaTeF6", "space_group": "P312", "property": "band gap", "method": {"name": "HSE06, without phonons or spin–orbit coupling, but for the values that name the coupling", "program": "dft", "known_error": "We have no test on such magnets, and in our tests on 44 magnetic insulators of 3d metals HSE06 missed the measured gap by 0.7 eV on average."}, "notes": ["Whether the gap is direct is judged in the zone of the magnetic cell, which is twice as large as the crystal's primitive cell and folds its bands.", "That is with the moments along c, and is only an estimate, since a magnet's band edges may be other states in the two methods.", "The remaining notes are on the crystal's structure and ground state.", "r²SCAN can choose the wrong magnetic order, or give one to a crystal that really has none."], "caution": "The crystal's structure or ground state is in some doubt; see the notes after the results.", "structure": {"cell": {"a": 5.233, "c": 5.134}, "sites": [["Na", "1a", 0, 0, 0], ["Te", "1d", "1/3", "2/3", 0.5], ["F", "6l", 0.0327, 0.3604, 0.2763]], "relaxed_in": "r²SCAN", "starting_structure": "a calculated one from the Alexandria database"}, "values": {"band_gap_eV": 1.54, "gap_type": "indirect", "least_direct_gap_eV": 1.81, "band_gap_with_spin_orbit_eV": 1.54, "sizes_of_the_largest_moments_within_atomic_spheres_μB": {"Te": 0.15, "F": 0.12}}, "ground_state": {"method": "r²SCAN", "program": "dft", "energy_above_hull_meV_per_atom": 96, "band_gap_eV": 0.61, "band_gap_with_spin_orbit_eV": 0.61, "magnetic_order": "antiferromagnetic"}, "notes_on_the_results": {"notes": ["Spin–orbit coupling doesn't change the gap in r²SCAN on this structure, and so is taken not to change HSE06's.", "The remaining notes are on the crystal's structure and ground state.", "Each spin is spread over several atoms or lies between them. The spin density's absolute value adds up to 1.07 μB per formula unit, and the moments within atomic spheres, without their signs, to 0.81. The state that counts as parallel spins has a net moment of 1.00 μB per formula unit.", "By the formula's charges, its Te has a partly filled s shell, so in the real crystal those ions may split into two valences, and have no moments. In our tests the lowest forms of BaBiO₃, SrBiO₃ and BiO₂ had two Bi sites and no moments."]}, "run_times": {"this_property": ["HSE06 single point with band energies (16 atoms, 36 k-points, bands at 5 k-points, spin-polarised): 2.3 min on 16 vCPUs (Intel Xeon)."]}}